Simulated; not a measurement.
{"formula": "Ag3AsO4", "space_group": "P-43n", "property": "Bader charges", "method": {"name": "r²SCAN, with Bader's analysis of the density", "program": "our DFT code", "known_error": "In our tests on over 100 crystals, our DFT code's and VASP's mean charges of an element differed by 0.01 e in the median, and by about 0.3 e at most, in perchlorates, where our DFT code's match a calculation with all the electrons."}, "notes": ["A Bader charge is not an oxidation state: in a salt it's usually smaller, and in an alloy it also counts how the atoms share the space.", "Our own script averages the atoms' charges, and gives any maximum of the density on a bond between two like atoms of a non-metal or metalloid to those atoms.", "The remaining notes are on the crystal's structure and ground state.", "A real form can lie above another if it is made at high pressure or temperature. DFT can also misrank two forms, as r²SCAN puts rutile above anatase, and hcp Co above bcc.", "r²SCAN puts Cu's and Ag's filled d levels too high, so such a compound's gap is typically 0.8 to 1.5 eV too narrow, and can close."], "caution": "The crystal's structure or ground state is in some doubt; see the notes after the results.", "values": {"mean_charges_e": {"Ag": 0.66, "As": 2.76, "O": -1.18}, "mean_basin_volumes_Å3": {"Ag": 18.8, "As": 7.7, "O": 12.9}}, "structure": {"cell": {"a": 6.139}, "sites": [["Ag", "6c", 0.25, 0.5, 0], ["As", "2a", 0, 0, 0], ["O", "8e", 0.1601, 0.1601, 0.1601]], "relaxed_in": "r²SCAN", "starting_structure": "a calculated one from the Materials Project"}, "ground_state": {"method": "r²SCAN", "program": "our DFT code", "energy_above_hull_meV_per_atom": 9, "magnetic_order": "none"}, "notes_on_the_results": {"notes": ["The remaining notes are on the crystal's structure and ground state.", "The crystal lies 9 meV per atom above another structure of this formula, one built by analogy with a form of Ag₃VO₄, in space group C2/c."]}, "run_times": {"this_property": ["Our DFT code, r²SCAN single point with Bader charges (16 atoms, 500 k-points): 23 s on 4 vCPUs (AMD EPYC)."]}}